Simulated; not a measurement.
{"formula": "VPt", "space_group": "Pmma", "property": "core-level shift in X-ray photoemission", "of": {"line": "Pt 4f", "reference": "platinum, in space group 225"}, "method": {"name": "r²SCAN without spin–orbit coupling, with a core electron lifted to the Fermi level on one atom in a supercell of 48 atoms, and the valence electrons relaxed (ΔSCF). Our own script subtracts the reference crystal's result", "program": "VASP 6.6.1", "known_error": "Our only tests on magnets were ten lines of Fe, Co, Ni, NiO, Co₃Sn₂S₂, CuBi₂O₄ and VN (to which r²SCAN gives moments), of which divalent Cu's lay 1.5 eV below the measured one, and the others from 0.7 below to 0.4 above, while in ionic oxides without moments most lines were about 1 eV too high."}, "notes": ["A positive shift is a higher binding energy than the reference's. The initial-state part is from the level's depth in the ground state, and the screening part is positive where the hole is screened less well than in the reference. Satellites, vibrations and surfaces are left out.", "The level's depth is from the crystal's own cell, and the screening part from two runs of the supercell with the same settings, with the hole and without. There the hole's atom is a species of its own, and the others may have softer PAW files.", "The reference was calculated at its measured structure.", "The remaining notes are on the crystal's structure and ground state.", "r²SCAN can give a metal moments that are too large, or that the real one lacks, and can choose the wrong order."], "values": {"binding_energy_from_the_fermi_level_eV": 72.16, "binding_energy_shift_eV": 1.09, "initial_state_part_eV": 0.56, "screening_part_eV": 0.52, "counted_from": "the Fermi level", "reference_counted_from": "the Fermi level"}, "structure": {"cell": {"a": 4.456, "b": 2.699, "c": 4.769}, "sites": [["V", "2e", 0.25, 0, 0.1725], ["Pt", "2f", 0.25, 0.5, 0.6766]], "relaxed_in": "r²SCAN", "starting_structure": "a calculated one from the Materials Project"}, "ground_state": {"method": "r²SCAN", "program": "our DFT code", "energy_above_hull_meV_per_atom": 0, "magnetic_order": "antiferromagnetic"}, "notes_on_the_results": {"notes": ["The spins were started in the crystal's antiferromagnetic order. The reference, platinum, is calculated with no moments allowed, so any shift includes what the moments themselves do."]}, "run_times": {"this_property": ["VASP, r²SCAN ground state with its core levels, 2 runs: 17 s (1 atom, 24×24×24 k-mesh) and 7.7 min (8 atoms, 768 k-points, spin-polarised) on 16 vCPUs (AMD EPYC).", "VASP, r²SCAN ΔSCF core-level binding energy from a ground state and a core-hole run, 2 runs: 4.8 min (27 atoms, 4×4×4 k-mesh) and 33 min (48 atoms, 36 k-points, spin-polarised) on 16 vCPUs (AMD EPYC).", "Together these used 12 vCPU-hours.", "Its runs, timed or not, include those on its reference."]}}